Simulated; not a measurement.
{"formula": "Li2CoCrO4", "space_group": "P2/m", "property": "Bader charges", "method": {"name": "r²SCAN+U (U = 2.3 eV on Co and 1 eV on Cr), with Bader's analysis of the density", "program": "our DFT code", "known_error": "In our tests on over 100 crystals, our DFT code's and VASP's mean charges of an element differed by 0.01 e in the median, and by about 0.3 e at most, in perchlorates, where our DFT code's match a calculation with all the electrons."}, "notes": ["Sites are numbered by element in the order of the structure's list, and are given only where an element's atoms differ by 0.05 e or more.", "A Bader charge is not an oxidation state: in a salt it's usually smaller, and in an alloy it also counts how the atoms share the space.", "Our own script averages the atoms' charges, and gives any maximum of the density on a bond between two like atoms of a non-metal or metalloid to those atoms.", "The remaining notes are on the crystal's structure and ground state.", "In our tests on oxides, the gap in r²SCAN with a U missed measured ones by 0.5 eV on average, and was about as often too wide as too narrow.", "r²SCAN+U can choose the wrong magnetic order, or give one to a crystal that really has none."], "structure": {"cell": {"a": 4.949, "b": 2.85, "c": 5.021, "beta": 109.24}, "sites": [["Li", "1a", 0, 0, 0], ["Li", "1e", 0.5, 0.5, 0], ["Co", "1f", 0, 0.5, 0.5], ["Cr", "1g", 0.5, 0, 0.5], ["O", "2m", 0.234, 0, 0.721], ["O", "2n", 0.2509, 0.5, 0.2734]], "relaxed_in": "r²SCAN+U (U = 2.3 eV on Co and 1 eV on Cr)", "starting_structure": "a calculated one from the Alexandria database"}, "values": {"mean_charges_e": {"Li": 0.9, "Co": 1.47, "Cr": 1.82, "O": -1.27}, "charges_of_unlike_sites_e": {"O1": -1.25, "O2": -1.3}, "mean_basin_volumes_Å3": {"Li": 2.9, "Co": 7.2, "Cr": 7.3, "O": 11.6}}, "ground_state": {"method": "r²SCAN+U", "program": "our DFT code", "energy_above_hull_meV_per_atom": 11, "magnetic_order": "antiferromagnetic"}, "run_times": {"this_property": ["Our DFT code, r²SCAN+U single point with Bader charges (16 atoms, 384 k-points, spin-polarised): 90 s on 16 vCPUs (Intel Xeon)."]}}